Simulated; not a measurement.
{"formula": "CaScIn2", "space_group": "P4/mmm", "property": "electric field gradients and quadrupole couplings", "method": {"name": "r²SCAN", "program": "dft", "known_error": "In our tests on 74 crystals, 83 quadrupole couplings of various elements lay typically 10% from the measured ones, and within 25% four times in five, though small ones can be far off."}, "notes": ["The gradients are for atoms at rest. Vzz is the tensor's principal value of largest size. A coupling is the size of eQVzz/h, for the isotope's tabulated quadrupole moment Q (Stone, IAEA, INDC(NDS)-0833, 2021).", "Spin–orbit coupling is left out, which can move the gradients at and beside In. In our tests it moved some heavy elements' by next to nothing, and Bi's in Bi₂Se₃ by over half."], "caution": "Some of these results are doubtful; see the notes after them.", "structure": {"cell": {"a": 3.639, "c": 7.574}, "sites": [["Ca", "1a", 0, 0, 0], ["Sc", "1b", 0, 0, 0.5], ["In", "2h", 0.5, 0.5, 0.2736]], "relaxed_in": "r²SCAN", "starting_structure": "a calculated one from the Alexandria database"}, "values": {"sites": {"Ca": {"Vzz_1e21_V_per_m2": -0.57, "asymmetry": 0.0, "isotope": "43Ca", "quadrupole_coupling_size_MHz": 0.564, "highest_NQR_line_MHz": 0.121}, "Sc": {"Vzz_1e21_V_per_m2": 1.69, "asymmetry": 0.0, "isotope": "45Sc", "quadrupole_coupling_size_MHz": 8.98, "highest_NQR_line_MHz": 1.92}, "In": {"Vzz_1e21_V_per_m2": -0.67, "asymmetry": 0.0, "Vzz_axis": "along c (towards a neighbouring In)", "isotope": "115In", "quadrupole_coupling_size_MHz": 12.4, "highest_NQR_line_MHz": 2.07}}}, "ground_state": {"method": "r²SCAN", "program": "dft", "energy_above_hull_meV_per_atom": 32, "magnetic_order": "none"}, "notes_on_the_results": {"notes": ["By Löwdin's projections, In's p orbital along the axis of Vzz holds 0.83 electrons, and the two across it 0.81 each on average. These counts move charge from anions to cations, so they compare only between sites with like neighbours, and to about 0.03 electron. In our tests an imbalance of under 0.2 electron followed the gradient poorly.", "At Ca and Sc, a coarser mesh of k-points may change the gradient by up to a quarter, or by 0.04 × 10²¹ V/m² where it is small."]}, "run_times": {"this_property": ["r²SCAN single point with electric field gradients (4 atoms, 9,680 k-points): 14 s on 16 vCPUs (AMD EPYC).", "r²SCAN single point with electric field gradients (4 atoms, 3,872 k-points): 21 s on 4 vCPUs (AMD EPYC).", "r²SCAN single point (4 atoms, 1,944 k-points): 20 s on 4 vCPUs (AMD EPYC).", "Together these used 6.5 vCPU-minutes."]}}